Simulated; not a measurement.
{"compound": "In2(NHtBu)2(NMe2)4", "formula": "C16H44In2N6", "g_per_mol": 550.2, "ligands_with_charges_guessed_from_their_bond_lengths": {"NHtBu": "CC(C)(C)[NH-], bound by 1 N to 2 metal atoms in the start", "NMe2": "C[N-]C, bound by 1 N in the start"}, "crystal": "This packing is hypothetical. The start is the measured structure of Al2(NHtBu)2(NMe2)4 (at 180 K, Hansmann et al., 2011, doi:10.1039/c1sc00154j; COD 1515603), with its Al replaced by In. A real crystal of the compound, if there is one, may pack or join in another way, which would probably make it less volatile. As it's used here, it's in P2_1/c and is made of molecules, with 2 C16H44In2N6 in a primitive cell.", "method": "Plane-wave PAW DFT in VASP 6.6.1, at 520 eV, without spin–orbit coupling. rev-vdW-DF2 relaxed the crystal, with its cell and in its starting symmetry unless a mode at Γ proved clearly unstable, and the free molecule. r²SCAN-D4, r²SCAN+rVV10 and, in all but the dearest crystals, PBE0-D4 are single points on those structures. The compound is taken to stay this crystal and to evaporate whole: melting, other crystal forms, the loss of a ligand and decomposition weren't calculated, so a value doesn't show that it can be sublimed. Each molecule is in a cube that keeps it over 9 Å from its images, with a dipole correction. The crystal's k-mesh is 2×2×1 for its energies, in a primitive cell of 8.6×9.5×15.9 Å, and repeats over at least 10.5 Å for its relaxation. PBE0's exact exchange is cut off at 7 Å in both phases. No other size of molecule was tried in the vapour. Its vibrations weren't calculated, so it has no vapour pressure, and the crystal's stability is untested.", "known_errors": ["In a check against measurements, rev-vdW-DF2 met our marks for enthalpies and temperatures, but missed our mark for changes between like compounds. They're mostly halides, carbonyls, cyclopentadienyls and β-diketonates, with no amide or alkoxide. Some vibrations, single points and gases' shapes were redone after its first scores.", "On 69 measured crystals the enthalpy's mean error was 13% in rev-vdW-DF2, 13% in r²SCAN-D4, 19% in r²SCAN+rVV10 and 11% in PBE0-D4, with biases of +8%, +3%, +17% and +3%. Part of that is the measurements', as two of one compound differ by 13% on average, in the 39 that have several. In rev-vdW-DF2 the change between 92 like pairs was off by 14 kJ/mol (81% of its mean size), with the right sign in 40 of the 53 changes of 10 kJ/mol or more.", "On 29, the kelvins at which a measured pressure is reached were off by 8%, 12%, 8% and 12%, in that order of methods, and the pressures by a mean 1.0, 1.6, 1.0 and 1.7 powers of ten. For the 16 metal-organics, hypothetical packings included, log10 of the calculated pressure over the measured one averaged +1.2, +1.9, +0.1 and +2.4, and 9 M(acac)3's entropies of sublimation were 12 to 20% too high, which r²SCAN+rVV10's high enthalpies offset.", "Hypothetical packings were off by 24% in 25 enthalpies and 15% in 6 temperatures, in rev-vdW-DF2. The worst temperature, ZrBr4's, was off by -44%.", "A second DFT program, our DFT code, repeated 44 early crystals' static energies on the same structures. It differed by a mean 1.5% in r²SCAN+rVV10, but was always lower in rev-vdW-DF2: by 4 to 7% for compounds with carbon, and by up to 18% for halides.", "In small crystals, 680 eV (six tested) or finer grids (five) moved the static energies by 0.6% at most. Another 3 Å on the least vacuum and the mesh's least repeat (eleven) moved them by up to 0.3%, or 2% in SbI3. A larger cell for the vibrations moved six crystals' entropies by up to 1.6%, and their lowest optical modes by up to 7%, but in 39 whose first cell had forces of over 0.04 eV/Å it moved the entropy by up to 6%, and in 17 of those a low mode by 10 to 58%. ", "For a random 30 early molecules of over 35 atoms, a longer search of the gas's shapes, from another seed, gained at most 0.6 kJ/mol (0.3% of the static energy). "], "spin": {"net_unpaired_electrons": "0", "about": "No other spin of the crystal's own molecule was calculated. The monomer's spin was chosen separately."}, "sublimation": [{"change": "In2(NHtBu)2(NMe2)4, crystal → In2(NHtBu)2(NMe2)4, gas", "static_energy_kJ_per_mol": {"rev-vdW-DF2": 141.3, "r²SCAN-D4": 128.0, "r²SCAN+rVV10": 148.8, "PBE0-D4": 116.5, "range": "32.3 kJ/mol, 24% of their mean size"}, "enthalpy_at_298_K_kJ_per_mol_guessed_as_2RT_less": {"rev-vdW-DF2": 136.3, "r²SCAN-D4": 123.1, "r²SCAN+rVV10": 143.9, "PBE0-D4": 111.5, "range": "32.4 kJ/mol, 25% of their mean size"}}, {"change": "1/2 In2(NHtBu)2(NMe2)4, crystal → InC8H22N3 (the monomer), gas", "static_energy_kJ_per_mol": {"rev-vdW-DF2": 173.7, "r²SCAN-D4": 176.9, "r²SCAN+rVV10": 190.0, "PBE0-D4": 173.1, "range": "16.9 kJ/mol, 9% of their mean size"}, "enthalpy_at_298_K_kJ_per_mol_guessed_as_2RT_less": {"rev-vdW-DF2": 168.7, "r²SCAN-D4": 171.9, "r²SCAN+rVV10": 185.1, "PBE0-D4": 168.2, "range": "16.9 kJ/mol, 10% of their mean size"}}], "parts_of_the_first_static_energy_kJ_per_mol": {"parting_the_rigid_molecules_in_rev-vdW-DF2": 143.3, "their_relaxing_in_the_gas_in_rev-vdW-DF2": -2.1, "the_D4_term_of_r²SCAN-D4": 85.5, "the_D4_term_of_PBE0-D4": 133.8}, "in_rev-vdW-DF2": {"mean_bonds_Å": {"relaxed_crystal": {"In–N": 2.154}, "gas": {"In–N": 2.157}}, "crystal": {"density_g_per_cm3": 1.538, "short_contacts_between_molecules_Å": {"C···H": 2.8, "H···H": 2.28, "N···H": 2.83}, "space_group": "P2_1/c", "hall_symbol": "-P 2ybc", "cell_Å_and_degrees": [8.635, 15.91, 9.816, 90.0, 118.22, 90.0], "fractional_sites": "In 0.3855 0.9745 0.8137; N 0.2106 0.8749 0.7316; N 0.3949 0.0354 0.6313; N 0.6617 0.9635 0.0043; C 0.2073 0.8232 0.6092; C 0.1548 0.8289 0.8274; C 0.2312 0.0591 0.4983; C 0.5366 0.0916 0.6532; C 0.6598 0.8188 0.0913; C 0.7534 0.8481 0.8900; C 0.9452 0.8937 0.1644; C 0.7550 0.8810 0.0375; H 0.2907 0.7656 0.6524; H 0.2525 0.8588 0.5383; H 0.0714 0.8009 0.5305; H 0.0159 0.8079 0.7591; H 0.1613 0.8679 0.9231; H 0.2341 0.7711 0.8799; H 0.1882 0.1245 0.5051; H 0.1234 0.0166 0.4832; H 0.2440 0.0560 0.3909; H 0.5574 0.0904 0.5498; H 0.6617 0.0722 0.7528; H 0.5126 0.1585 0.6724; H 0.6619 0.8405 0.1990; H 0.7233 0.7566 0.1132; H 0.5217 0.8108 0.0020; H 0.6175 0.8376 0.7976; H 0.8247 0.7880 0.9119; H 0.8167 0.8934 0.8467; H 0.0113 0.9418 0.1289; H 0.0215 0.8351 0.1886; H 0.9495 0.9152 0.2731; H 0.7344 0.0052 0.9773"}, "gas": {"In2(NHtBu)2(NMe2)4": {"search": "The learned potential OrbMol-v2 relaxed 40 shaken starts, with any groups turned, and no other isomer tried. DFT relaxed the shape that it has in the crystal's start, and the potential's lowest. They ended within 0.3 kJ/mol.", "ligand_atoms_at_bonding_distance": "In has 4 N (×2)", "dipole_D": 0.0, "structure_Å": "In -0.110 1.280 -1.057; In 0.110 -1.280 1.057; N 1.349 1.781 -2.441; N -1.723 2.577 -1.158; N -1.349 -1.781 2.441; N 1.723 -2.577 1.158; N 0.317 0.951 1.118; N -0.317 -0.951 -1.118; C 1.768 3.164 -2.547; C 2.396 0.864 -2.831; C -2.288 2.891 -2.456; C -2.700 2.683 -0.099; C -1.768 -3.164 2.547; C -2.396 -0.864 2.831; C 2.288 -2.891 2.456; C 2.700 -2.683 0.099; C 2.765 1.077 1.016; C 1.414 3.102 1.631; C 1.580 1.169 3.228; C -2.765 -1.077 -1.016; C -1.414 -3.102 -1.631; C -1.580 -1.169 -3.228; C 1.518 1.575 1.749; C -1.518 -1.575 -1.749; H 2.652 3.410 -1.910; H 0.949 3.843 -2.260; H 2.056 3.408 -3.591; H 2.710 1.052 -3.880; H 2.050 -0.182 -2.783; H 3.320 0.939 -2.208; H -3.135 2.224 -2.745; H -1.520 2.819 -3.243; H -2.686 3.928 -2.469; H -3.119 3.711 -0.056; H -2.247 2.479 0.885; H -3.572 1.994 -0.215; H -2.652 -3.410 1.910; H -0.949 -3.843 2.260; H -2.056 -3.408 3.591; H -2.710 -1.052 3.880; H -2.050 0.182 2.783; H -3.320 -0.939 2.208; H 3.135 -2.224 2.745; H 1.520 -2.819 3.243; H 2.686 -3.928 2.469; H 3.119 -3.711 0.056; H 2.247 -2.479 -0.885; H 3.572 -1.994 0.215; H 2.850 -0.020 1.088; H 3.672 1.518 1.456; H 2.731 1.357 -0.049; H 1.380 3.413 0.574; H 2.280 3.594 2.102; H 0.501 3.474 2.126; H 0.671 1.492 3.763; H 2.449 1.627 3.726; H 1.666 0.075 3.332; H -2.850 0.020 -1.088; H -3.672 -1.518 -1.456; H -2.731 -1.357 0.049; H -1.380 -3.413 -0.574; H -2.280 -3.594 -2.102; H -0.501 -3.474 -2.126; H -0.671 -1.492 -3.763; H -2.449 -1.627 -3.726; H -1.666 -0.075 -3.332; H -0.506 1.302 1.629; H 0.506 -1.302 -1.629"}, "InC8H22N3 (the monomer)": {"search": "The learned potential OrbMol-v2 relaxed 40 shaken starts, with its groups turned and its ligands swung about the metal. DFT relaxed the shape that it has in the crystal's start, and the potential's lowest. The second ended lower, by 1.0 kJ/mol.", "net_unpaired_electrons": 0, "ligand_atoms_at_bonding_distance": "In has 3 N", "dipole_D": 1.38, "structure_Å": "In 0.141 -0.359 0.179; N 1.609 -0.594 -1.241; N 0.517 -1.198 2.020; N -1.243 1.161 0.311; C 2.801 -1.349 -0.896; C 1.326 -0.653 -2.662; C 1.063 -2.529 2.192; C -0.257 -0.772 3.171; C -0.405 2.682 -1.394; C -2.396 1.230 -1.912; C -2.597 3.097 -0.251; C -1.657 2.016 -0.813; H -2.059 0.870 0.858; H 2.729 -2.431 -1.148; H 3.026 -1.260 0.177; H 3.673 -0.950 -1.454; H 2.179 -0.237 -3.238; H 0.435 -0.060 -2.918; H 1.161 -1.688 -3.035; H 1.750 -2.560 3.064; H 1.634 -2.845 1.307; H 0.279 -3.297 2.378; H -1.122 -1.438 3.387; H -0.637 0.251 3.031; H 0.377 -0.770 4.083; H 0.319 1.931 -1.750; H 0.092 3.292 -0.625; H -0.663 3.331 -2.246; H -3.288 0.734 -1.495; H -1.742 0.450 -2.334; H -2.722 1.885 -2.737; H -3.501 2.639 0.182; H -2.918 3.791 -1.044; H -2.088 3.672 0.537"}}}, "doubts": ["In is larger than Al, and has few and small ligands here, so the real compound may well form bridges, and be far less volatile."], "run_times": ["r²SCAN single point on a molecule, to choose its spin, in VASP (68 atoms): 46 s on 32 vCPUs (AMD EPYC).", "rev-vdW-DF2 relaxation of a crystal and its cell in VASP (136 atoms): 1,162 s on 16 vCPUs (AMD EPYC).", "single points on a crystal, up to r²SCAN+rVV10, in VASP (136 atoms): 391 s on 16 vCPUs (AMD EPYC).", "single points on a crystal, up to PBE0, in VASP (136 atoms): 2,990 s on 16 vCPUs (AMD EPYC).", "rev-vdW-DF2 single point on a molecule in its crystal's shape, in VASP (68 atoms): 81 s on 32 vCPUs (AMD EPYC).", "a search of a molecule's shapes, with the learned potential OrbMol-v2, 3 runs (34 to 68 atoms): 74 to 244 s each on 8 vCPUs (Intel Xeon).", "rev-vdW-DF2 relaxation of a molecule in VASP, 2 runs (68 atoms): 462 to 518 s each on 32 vCPUs (AMD EPYC).", "single points on a molecule, up to r²SCAN+rVV10, in VASP (68 atoms): 360 s on 32 vCPUs (Intel Xeon).", "single points on a molecule, up to PBE0, in VASP (68 atoms): 258 s on 32 vCPUs (Intel Xeon).", "r²SCAN single point on a molecule, to choose its spin, in VASP (34 atoms): 71 s on 16 vCPUs (Intel Xeon).", "rev-vdW-DF2 relaxation of a molecule in VASP, 2 runs (34 atoms): 652 to 852 s each on 16 vCPUs (Intel Xeon).", "single points on a molecule, up to r²SCAN+rVV10, in VASP (34 atoms): 281 s on 16 vCPUs (Intel Xeon).", "single points on a molecule, up to PBE0, in VASP (34 atoms): 174 s on 16 vCPUs (Intel Xeon)."]}